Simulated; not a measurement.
{"step": "CH3NH* → CH3N* + H*", "face": "CoSi₂(110)", "about": "Part of a network of reactions for the thermal atomic layer deposition of CoSi2 on itself. The slab was cut from the crystal at rev-vdW-DF2's lattice (a = 5.349 Å), and is 7.6 Å thick, with its lowest 60% of atoms held and Co and Si outermost. In rev-vdW-DF2 its surface energy is 16% above that of the lowest face that was tried, (111), at chemical potentials midway between those of the film's equilibria with its two neighbouring solids. In rev-vdW-DF2's tests of this slab with Cl, CO and an adatom, a finer k-mesh than the energies' moved an energy of adsorption by up to 0.03 eV (1.8%), a wider cell (where the site was the same) by 0.02 eV (1.3%), and more held layers by 0.03 eV (1.8%), where the percentages are of those energies' mean size.", "method": "Plane-wave PAW DFT in our DFT code. rev-vdW-DF2 made the structures and vibrations, from starts that learned potentials proposed, and r²SCAN+rVV10, optB88-vdW and RPBE are single points on those structures. optB88-vdW is close kin to rev-vdW-DF2, so their agreement shows little, and RPBE has no dispersion, so it binds large fragments too weakly. A star marks what is adsorbed. Each fragment is alone in its cell on a clean face, where a film that grows is crowded and rough. Energies are electronic, with no zero-point energy unless they say so. The slab is Co30Si60, with its lowest 54 atoms held, in a cell of 1.21 nm² by 25 Å, with a dipole correction. Its k-mesh is 2×2 shifted for structures and 3×3 shifted for energies, which are extrapolated from a Gaussian smearing of 0.2 eV. Each energy had a search for lower electronic states. rev-vdW-DF2's also tested for a magnet, and the other methods have spin only where it found one. Wavenumbers are with the slab held still, so by the reduced mass the stretch of a bond to one of its atoms is too low, by up to about half where that atom is much the lighter. Reactants and products are each at their lowest found, and apart, from runs that aren't among those timed here. Atoms count as bonded within 1.22 times the sum of their covalent radii plus 0.1 Å, and hollows of different stacking aren't told apart.", "search": "The learned potential PET-MAD began 18 scans and 40 guesses with the bonds half made, and refined the lowest, which it also tried at 24 other places. Another learned potential climbed from 32 copies of the lowest tops. DFT tried 2 of the lowest paths, and a lower one may exist. Moves between sites and conformers are taken to be faster than the step. One calculator jumped between all these structures, which is the likely cause of any warning on its trajectory's energy.", "known_errors": ["Against 15 barriers of small molecules on Ru, Rh, Ir and NiAl, derived from measurements (three are those of functionals that match molecular beams, one of them RPBE), the mean absolute error was 0.41 eV (46% of the mean size) in rev-vdW-DF2, 0.50 (55%) in r²SCAN+rVV10, 0.35 (39%) in optB88-vdW and 0.16 (18%) in RPBE. On average rev-vdW-DF2 put the 7 from the gas 0.56 eV (77%) too low, the 5 splittings on the surface 0.29 eV (31%) too low and the 3 recombinations 0.28 eV (22%) too high. In rev-vdW-DF2, 29 differences between them of over 0.2 eV (0.87 on average) were 58% off, and 86% had the right sign. So rev-vdW-DF2 missed our pass mark (0.2 eV and 25%, with differences under 50% off and 85% right in sign). RPBE met it. Trends between faces are barely tested. No measured case had a halogen, a precursor or a large ligand, or was on Mo or a silicide.", "A random 162 steps were searched again on PET-MAD alone, about three times as hard and from another seed. In rev-vdW-DF2 its top was over 0.1 eV lower (about 14% of a typical barrier) in 24, and that much higher in 11. Only 10 of the lower ones were converged saddles that lead to the products, and those were at most 0.5 eV lower.", "As a test of the program alone, VASP made r²SCAN+rVV10 single points on the same structures for 1099 steps of smaller fragments without spin. Its barriers differed from our DFT code's by a mean 0.004 eV (0.6% of their mean size), and by at most 0.03."], "outcome": "The top is a saddle that was converged on DFT's forces, with a negative curvature along its mode. DFT relaxations from its two sides gave the structures before and after it. Those could stop at 0.05 eV/Å, so either may be a shelf and no true minimum.", "top_above_the_reactants_eV": {"rev-vdW-DF2": 1.08, "r²SCAN+rVV10": 1.15, "optB88-vdW": 1.13, "RPBE": 1.11, "range": "0.07 eV, 6% of their mean size (0.07 eV without RPBE)"}, "reaction_energy_eV": {"rev-vdW-DF2": 0.1, "r²SCAN+rVV10": 0.04, "optB88-vdW": 0.07, "RPBE": 0.11, "range": "0.07 eV, of values near zero (0.06 eV without RPBE)", "signs": "agree"}, "rates": {"about": "By transition-state theory, at kT/h over the highest in free energy of the top and the two sides, with no tunnelling, diffusion or count of equivalent paths. Where two fragments meet, a constant is per site, and is to be multiplied by both coverages. The adsorbate's atoms vibrate harmonically on a rigid slab, with imaginary modes and those under 50 cm⁻¹ raised to that, which understates the entropy of what is loosely bound.", "°C": [200, 300, 400], "forward": {"rev-vdW-DF2_zero_point_change_to_the_top_eV": -0.21, "rev-vdW-DF2_prefactor_over_the_top_at_300_°C_per_s": "1.0e+13", "log10_rate_constant_per_s": {"rev-vdW-DF2": [3.6, 5.3, 6.5], "r²SCAN+rVV10": [2.9, 4.7, 6.0], "optB88-vdW": [3.1, 4.9, 6.2], "RPBE": [3.3, 5.0, 6.3], "range": [0.7, 0.6, 0.5], "range_without_RPBE": [0.7, 0.6, 0.5]}}, "backward": {"rev-vdW-DF2_zero_point_change_to_the_top_eV": -0.06, "rev-vdW-DF2_prefactor_over_the_top_at_300_°C_per_s": "2.5e+12", "log10_rate_constant_per_s": {"rev-vdW-DF2": [2.5, 4.3, 5.5], "r²SCAN+rVV10": [1.1, 3.1, 4.6], "optB88-vdW": [1.7, 3.6, 5.0], "RPBE": [2.2, 4.1, 5.3], "range": [1.4, 1.2, 0.9], "range_without_RPBE": [1.4, 1.2, 0.9]}}}, "in_rev-vdW-DF2": {"apart": {"CH3NH*": "N to 2 Si", "CH3N*": "N to 2 Si", "H*": "H to 1 Co and 1 Si"}, "along_the_path": {"before": {"eV_against_the_top_on_the_structures_mesh": -1.09, "parting_N5–H6_Å": 1.03, "bonded": "N to 2 Si"}, "top": {"eV_against_the_top_on_the_structures_mesh": 0.0, "parting_N5–H6_Å": 1.45, "bonded": "N to 2 Si"}, "after": {"eV_against_the_top_on_the_structures_mesh": -0.88, "parting_N5–H6_Å": 2.41, "bonded": "N to 2 Si; H to 1 Co and 1 Si"}}, "at_the_top": {"bonds_to_the_slab_Å": {"N5–Si(s)": [1.83, 1.84]}, "own_bonds_Å": {"C1–H2": 1.1, "C1–H3": 1.1, "C1–H4": 1.1, "C1–N5": 1.47}, "bader_charge_e": -1.16, "bader_charges_e": {"C1": 0.32, "H2": 0.02, "H3": 0.02, "H4": 0.03, "N5": -1.65, "H6": 0.1}, "work_function_eV": {"clean": 5.09, "with_it": 4.7}, "largest_move_of_a_slab_atom_Å": 0.15, "wavenumbers_cm-1": "1410i 93 158 166 278 407 500 878 1037 1058 1118 1145 1391 1431 1443 2924 2994 3004", "structure_Å": "C1 0.00 0.00 2.57; H2 -0.94 0.31 3.05; H3 0.83 0.61 2.96; H4 0.20 -1.06 2.80; N5 -0.10 0.19 1.11; H6 0.25 1.56 0.80; Si(s) -1.38 -0.52 0.00; Si(s) 1.25 0.20 -0.11"}}, "run_times": ["a search for a fragment's poses with the learned potential PET-MAD (96 atoms): 174 s on 16 vCPUs (Intel Xeon).", "a search for a step's saddles with the learned potential PET-MAD (96 atoms): 878 s on 16 vCPUs (Intel Xeon).", "rev-vdW-DF2 search for a saddle and its ends in our DFT code, with the learned potential PET-MAD choosing the steps, 2 runs (96 atoms): 431 to 743 s each on 16 vCPUs (AMD EPYC).", "rev-vdW-DF2 relaxation of a slab in our DFT code (90 atoms): 25 s on 16 vCPUs (AMD EPYC).", "rev-vdW-DF2 single point on a slab in our DFT code, with a search for lower electronic states, 3 runs (90 to 96 atoms): 59 to 553 s each on 16 vCPUs (AMD EPYC, Intel Xeon).", "r²SCAN+rVV10 single point on a slab in our DFT code, with a search for lower electronic states, 2 runs (90 to 96 atoms): 126 to 132 s each on 16 vCPUs (AMD EPYC).", "optB88-vdW single point on a slab in our DFT code, with a search for lower electronic states, 2 runs (90 to 96 atoms): 101 to 154 s each on 16 vCPUs (Intel Xeon).", "RPBE single point on a slab in our DFT code, with a search for lower electronic states, 2 runs (90 to 96 atoms): 38 to 58 s each on 16 vCPUs (AMD EPYC, Intel Xeon).", "searches for saddles and their ends with a learned potential, and not DFT (96 atoms): 18 s on one shared H100.", "rev-vdW-DF2 force constants of an adsorbate by finite differences in our DFT code (96 atoms): 579 s on 16 vCPUs (AMD EPYC)."]}